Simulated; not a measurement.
{"formula": "Hf2N", "space_group": "Pnnm", "property": "orbital make-up of the electronic states", "method": {"name": "r²SCAN, with Löwdin's projections of the states", "program": "our DFT code", "known_error": "In our tests on 61 crystals, our DFT code and VASP agreed within 0.05 eV on a centre and 1 point on a share nine times in ten, but another choice of orbitals often changes a share by 10 to 60% of itself, and typically moves a centre by 0.1 eV, or by 0.3 for an early metal's d and 0.7 for a metal's p."}, "notes": ["Our DFT code projects the states on free atoms' orbitals, made orthogonal by Löwdin's method, and our own script averages over energy, so counts and shares are approximate.", "A shell's centre is the mean energy of the middle 80% of its filled states, over all its element's atoms, and its marks are the means around their 10% and 90% points. Its count includes its share of the bonds, so a formally empty shell has one too.", "What a shell has below the lowest energy that is counted, as in the 2s bands of N, O and F, is left out, so its count can be short.", "Energies are from the Fermi level, and states are counted down to −12 eV. A shell may have gaps between its marks, so its centre is a mean and needn't be a level. Weight in a distant band can pull a mark far out, and the centre too.", "Densities of states are of both spins, and are converged to about 5%, except beside narrow peaks and in dips. Those at the Fermi level are averaged over about 0.1 eV, so beside a steep edge they take in its tail.", "The rest of the states lies in shells that aren't named, such as most elements' outer s, or in no orbital, as between the atoms. Most metals' empty p shells aren't projected on, so their neighbours' counts and shares take in part of that weight.", "These states are calculated without spin–orbit coupling, which would split Hf 5d."], "structure": {"cell": {"a": 5.185, "b": 5.489, "c": 3.229}, "sites": [["Hf", "4g", 0.2689, 0.3227, 0], ["N", "2a", 0, 0, 0]], "relaxed_in": "r²SCAN", "starting_structure": "a calculated one from the Open Quantum Materials Database"}, "values": {"filled_shells": {"Hf 5d": {"electrons_per_atom": 2.8, "centre_eV": -2.29, "lower_mark_eV": -6.0, "upper_mark_eV": -0.4}, "N 2p": {"electrons_per_atom": 4.1, "centre_eV": -5.19, "lower_mark_eV": -6.5, "upper_mark_eV": -3.5}}, "states_at_the_fermi_level_per_eV_per_atom": 0.38, "mean_states_per_eV_per_atom_in_ranges_from_the_fermi_level": {"−1.5 to 0 eV": 0.68, "−0.3 to 0 eV": 0.45, "0 to 0.3 eV": 0.32, "0 to 1.5 eV": 0.4}, "shares_at_the_fermi_level_percent": {"Hf 5d": 84, "N 2p": 8, "the rest": 9}, "states_at_the_fermi_level_per_eV_per_atom_of_its_element": {"Hf 5d": 0.47, "N 2p": 0.087}}, "ground_state": {"method": "r²SCAN", "program": "our DFT code", "energy_above_hull_meV_per_atom": 5, "magnetic_order": "none"}, "notes_on_the_results": {"notes": ["Within 1.5 eV of the Fermi level the density of states, per eV and atom and averaged over about 0.1 eV, is highest (0.83) at −0.75 eV. It stays above half of that from −2.18 to −0.08 eV. Within 1.5 eV of the Fermi level it is lowest (0.28) at +0.35 eV."]}, "run_times": {"this_property": ["Our DFT code, r²SCAN single point with density of states (6 atoms, 539 k-points, 3,120-point k-mesh for the density of states): 16 s on 16 vCPUs (AMD EPYC)."]}}